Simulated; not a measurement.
{"formula": "Eu6ReO12", "space_group": "R-3", "property": "Mössbauer parameters", "of": {"nucleus": "151Eu"}, "method": {"name": "r²SCAN", "program": "dft", "known_error": "In our tests its isomer shifts missed 26 measured ones by 1.3 mm/s on average, of a range of 14."}, "notes": ["The parameters are for atoms at rest. Velocities are for the γ ray of 21.54 keV. The coupling is eQVzz, for the ground level's tabulated quadrupole moment Q of +903 mb (Stone, IAEA, INDC(NDS)-0833, 2021).", "The isomer shift is against EuF₃, from the density at the nucleus by a straight line that is fitted to the measured shifts of 26 sites. It spreads the shifts of Eu(II) about half as widely again as they are measured. For Eu(III) it has held only in oxides and a fluoride. Beside Cl and Br, r²SCAN left that ion partly divalent, and its shift 4 mm/s too low. We haven't compared this nucleus's calculated couplings with measured ones.", "Spin–orbit coupling is left out, which can move the gradients at and beside Eu and Re. In our tests it moved some heavy elements' by next to nothing, and Bi's in Bi₂Se₃ by over half.", "The gradients are those of the magnetic state, whose order, uneven filling of the orbitals or slight distortion can give a site a gradient or an asymmetry that the structure's symmetry forbids.", "In a metal, Eu that is really trivalent or of intermediate valence can come out too nearly divalent, with a shift that is several mm/s too low.", "The remaining notes are on the crystal's structure and ground state.", "r²SCAN can make the volume of a compound of divalent Eu 5% too small. It also binds trivalent Eu too weakly, by about 0.6 eV for each Eu atom beyond its usual error, in our test against measurement.", "r²SCAN can choose the wrong magnetic order in a metal."], "caution": "The crystal's structure or ground state is in some doubt; see the notes after the results.", "structure": {"cell": {"a": 9.966, "c": 9.631}, "sites": [["Eu", "18f", 0.0434, 0.2538, 0.6461], ["Re", "3a", 0, 0, 0], ["O", "18f", 0.0329, 0.226, 0.4016], ["O", "18f", 0.0403, 0.1746, 0.8915]], "relaxed_in": "r²SCAN", "starting_structure": "a guess, made by putting other elements into another crystal's structure, and relaxing or resizing it with learned potentials"}, "values": {"sites": {"Eu": {"isomer_shift_mm_per_s": -0.9, "quadrupole_coupling_mm_per_s": null}}}, "ground_state": {"method": "r²SCAN", "program": "dft", "energy_above_hull_meV_per_atom": 0, "magnetic_order": "ferromagnetic"}, "notes_on_the_results": {"notes": ["At Eu the calculation gives a quadrupole coupling eQVzz of −21.66 mm/s, from Vzz = −17.2 at 23° to its shortest bond (to O) and η = 0.53, with Vzz in 10²¹ V/m².", "No quadrupole coupling is given as a value, since the f shell isn't half full, and this calculation can't be relied on for which of its orbitals are filled.", "No hyperfine field is given, since in our tests at Eu and Gd its contact part was 3 to 8 times the whole measured field.", "The remaining notes are on the crystal's structure and ground state.", "Its Eu has a moment of about 6 μB, which marks it as trivalent, or nearly so. The real trivalent ion has no moment in its ground state, since its orbital moment, which is left out here, cancels its spin. r²SCAN also puts its one empty majority-spin 4f level at or just above the Fermi level, which closes any real gap or makes it far too narrow.", "r²SCAN puts europium's filled 4f states too high, which often closes a gap, and then makes its magnetic order unreliable. In that functional the crystal's electrons nearly fill whole bands, so the real one may well be a semiconductor."]}, "run_times": {"this_property": ["r²SCAN single point with electric field gradients, 2 runs (19 atoms, spin-polarised): 2.0 min (320 k-points) and 4.1 min (800 k-points) on 16 vCPUs (Intel Xeon)."]}}